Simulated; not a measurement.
{"formula": "Si3P4", "space_group": "P-43m", "property": "point defect", "of": {"defect": "interstitial P"}, "method": {"name": "r²SCAN supercell at one k-point, searched from several starting structures in PBEsol, corrected for its size, and set against HSE06's band edges", "program": "VASP 6.6.1, with our DFT code for the band edges and the permittivity, and pydefect 0.10.1 for the correction"}, "caution": "Some of these results are doubtful; see the notes after them.", "values": {"host_band_gap_eV": 1.02, "stable_charges": [3, 2, 1, -1], "further_charges_may_be_stable": true, "transition_levels": [{"charges": "+3/+2", "above_valence_band_eV": 0.57, "below_conduction_band_eV": 0.45}, {"charges": "+2/+1", "above_valence_band_eV": 0.61, "below_conduction_band_eV": 0.41}, {"charges": "+1/-1", "above_valence_band_eV": 0.93, "below_conduction_band_eV": 0.09}], "formation_energy_with_fermi_level_at_valence_band_top_eV": {"+5": 1.23, "+4": 1.1, "+3": 1.01, "+2": 1.59, "+1": 2.2, "0": 3.17, "-1": 4.05}, "formation_energy_with_fermi_level_in_mid_gap_eV": 2.54, "growth_for_these_energies": {"favours_the_defect": "most", "chemical_potentials_from_elements_at_0_K_eV": {"P": -0.11}, "in_equilibrium_with": ["the phases into which the crystal would decompose, in its place", "solid SiP from the Materials Project", "solid SiP₂ from the Materials Project"]}, "unpaired_electrons": {"+3": 0, "+2": 1, "+1": 0, "-1": 0}}, "structure": {"cell": {"a": 5.083}, "sites": [["Si", "3c", 0, 0.5, 0.5], ["P", "4e", 0.2274, 0.2274, 0.2274]], "relaxed_in": "r²SCAN", "starting_structure": "a calculated one from the Alexandria database"}, "ground_state": {"method": "r²SCAN", "program": "our DFT code", "energy_above_hull_meV_per_atom": 31, "magnetic_order": "none"}, "notes_on_the_results": {"notes": ["Charges from +5 to −3 were calculated, in a supercell of 56 atoms whose images lie 10.2 Å apart. There, at one mean-value k-point, away from Γ, VASP relaxed 39 defect structures with PBEsol, and then, with r²SCAN, the best at each charge that the defect held. A relaxation stops, often at its first step in the second functional, once it is predicted to gain under 4 meV more in the first or 8 meV in the second, and that gain is counted. One that runs out of steps may have up to 50 meV left. The size correction (after Kumagai and Oba) uses a static permittivity of 13.1.", "Aligned by the mean electrostatic potential, HSE06's valence-band top lies 0.31 eV below r²SCAN's, and its conduction-band bottom 0.08 eV above r²SCAN's, whose gap is 0.63 eV with the supercell's settings. Unless it is said below, a deep level stays put while those edges move, so its depth changes by that edge's shift.", "The level (+1/−1) takes more than one electron at once, but there the charge 0 lies 0.05 eV higher, so near that a negative U isn't shown. At a charge of +2 and +1 the electron has a wide orbital made of the band's own states, so that electron's energy is counted from the conduction-band bottom, and moves with it from r²SCAN to HSE06.", "At a charge of −1, it has 1 P at 2.06 Å and 1 Si at 2.20 Å, and one P atom has moved 0.9 Å away from it. At a charge of +1, it has 3 P at 2.15 to 2.25 Å. At a charge of +2, with one unpaired electron and 50% of the atoms' spin on three P and two Si, it has 3 P at 2.17 to 2.21 Å. At a charge of +3, it has 4 P at 2.23 to 2.26 Å.", "These energies put the crystal 31 meV per atom above its competing phases of other formulas, so it is taken as level with them, which narrows the chemical potentials' range or fixes them. From its element at 0 K, whatever else that would form, it costs 0.11 eV less.", "The following capture's numbers are only for information, and aren't settled, since a carrier has a wide orbital, which so small a cell confines. At a charge of +2 the defect can capture a hole from the valence-band top, which frees 0.57 eV. The atoms then rearrange, by 18.0 amu^½ Å in mass-weighted distance, and give 0.31 eV to phonons, so the emission peaks at 0.26 eV. An atom moves by 1.5 Å or more, so that distance is too long if a like site lies nearer. By the forces that set off that motion, the phonons' mean energy is 25 meV, and so the Huang–Rhys factor is 13. That makes the band 0.21 eV wide at half its height in the cold, and 0.31 eV at 300 K. The two states' parabolas cross 0.06 eV up, which is the classical barrier to capture without light. Any error in HSE06's gap passes into these energies.", "Not every starting structure settled in the search for a distortion that traps an electron at a charge of +1, so a lower state at a charge of 0 may have been missed.", "The size correction reaches 4.2 eV, so the energy at a charge of +5, +4 and +3 is less sure. The level (+1/−1) lies so near the conduction-band bottom that the charge −1 may not be stable. The charge +2 is stable by only 0.02 eV, which is within this method's error, so it may not be stable at all. Each charge's spin was chosen at a k-point that splits degenerate levels, and in PBEsol unless another came close there, so a higher one may be the true one. Only the nearest neighbours are listed, so longer bonds may be left out.", "The remaining notes are on the crystal's structure and ground state.", "At its size, the gap in r²SCAN is typically 20 to 40% too narrow, by our tests, and can be under half the real one."], "on_the_method": {"known_error": "This sort of defect wasn't checked systematically, but donors' levels deeper than 0.1 eV were 0.4 eV from measured ones on average, and anion vacancies' 0.6 eV; formation energies were 0.5 eV off for Schottky and Frenkel pairs, nearly all in halides, and a like calculation of neutral oxygen vacancies was 0.8 eV off."}}, "run_times": {"this_property": ["Our DFT code, r²SCAN single point (7 atoms, 5×5×5 k-mesh): 3 s on 4 vCPUs (Intel Xeon 6975P-C).", "Our DFT code, HSE06 single point with band energies (7 atoms, 108 k-points, bands at 2 k-points): 15 s on 16 vCPUs (AMD EPYC).", "Our DFT code, r²SCAN single point with band energies (7 atoms, 128 k-points, bands at 4 k-points): 4 s on 4 vCPUs (AMD EPYC).", "Our DFT code, r²SCAN DFPT Γ-point phonons, permittivity and Born charges with their ground state (7 atoms, 500 k-points, 14×14×14 k-mesh for the density and further k-points of its own for the field's response): 45 s on 16 vCPUs (AMD EPYC).", "pydefect, finite-size charge corrections, 46 runs: 2 to 3 s each on 4 vCPUs (AMD EPYC), summing to 94 s.", "Its runs, timed or not, include those on the perfect crystal, and any on an element, but not those behind its hull of competing phases."]}}